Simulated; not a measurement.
{"formula": "Cs3RbAu2P2", "space_group": "Pm", "property": "refractive index and optical absorption", "method": {"name": "r²SCAN+rVV10 by independent particles, moved to HSE06's gap, without excitons, local fields, phonons or spin–orbit coupling", "program": "dft", "known_error": "In our tests on 54 crystals with direct gaps over 1.2 eV, it missed the refractive index measured below the gap by 3% on average, while Abbe numbers were about a quarter too high, and absorption near the edge was often only half the measured."}, "notes": ["If p, d or f levels of Au form a band edge, spin–orbit coupling mixes them, which can brighten a weak or forbidden transition, though not one that parity forbids, and can shrink the spread between polarisations.", "The onsets share the error of HSE06's gap. In our tests on 150 semiconductors to which it gave 1 to 4 eV, HSE06 missed the measured gap by 0.3 eV on average, and was up to about 1 eV too narrow in ionic ones."], "caution": "Some of these results are doubtful; see the notes after them.", "values": {"refractive_index_at_long_wavelengths": 2.6, "electronic_permittivity": 6.78, "refractive_index_at_589_nm": 3.22, "refractive_index_at_589_nm_by_polarisation": {"at 32° from c": 2.5, "at 51° from a": 3.31, "along b": 3.74}, "birefringence_at_long_wavelengths": 0.467, "birefringence_at_589_nm": 1.242, "abbe_number": null, "onset_of_direct_absorption_at_1_per_μm_eV": 1.53, "onset_above_band_gap_eV": 0.25, "onset_of_direct_absorption_at_10_per_μm_eV": 2.14, "direct_absorption_at_589_nm_per_μm": 8.6, "efficiency_of_an_ideal_solar_cell_0.5_μm_thick_by_direct_absorption_percent": 25.0}, "structure": {"cell": {"a": 6.683, "b": 6.459, "c": 6.463, "beta": 109.11}, "sites": [["Cs", "1a", 0, 0, 0], ["Cs", "1a", 0.3375, 0, 0.6488], ["Cs", "1b", 0.6483, 0.5, 0.9298], ["Rb", "1b", 0.3167, 0.5, 0.2767], ["Au", "2c", 0.82, 0.2495, 0.4641], ["P", "1a", 0.5819, 0, 0.2368], ["P", "1b", 0.0652, 0.5, 0.6798]], "relaxed_in": "r²SCAN+rVV10", "starting_structure": "a calculated one from the Open Quantum Materials Database"}, "ground_state": {"method": "r²SCAN+rVV10", "program": "dft", "energy_above_hull_meV_per_atom": 5, "magnetic_order": "none"}, "notes_on_the_results": {"notes": ["Every transition is moved up by 0.37 eV, which makes the least direct gap 1.38 eV, as in HSE06. The band gap in HSE06 is 1.28 eV, and without phonons nothing is absorbed between the two.", "The transition across r²SCAN+rVV10's least direct gap, at Γ, is weak: its Kane energy 2|p|²/m is 0.32 eV, as a mean over polarisations. The first transition at that point whose mean Kane energy is 1 eV or more lies 1.35 eV higher.", "Some polarisation reaches 1 per μm at 1.42 eV, and at 1.89 eV all of them do, a spread of 0.47 eV. The first polarisation lies at 32° from c and the last along b, 90° apart.", "Up to 8 eV, the mean ε₂, smoothed by 0.1 eV, has a peak of 8.3 at 3.4 eV.", "Light of 589 nm lies above the direct gap, so the index there is the real part of a complex one, which we haven't tested and which can change fast with the wavelength. The mean index doesn't rise from 656 nm to 486, where it is 3.09 and 3.00, so it has no Abbe number.", "Sunlight (AM1.5G) offers 36.3 mA/cm² above the band gap of 1.28 eV, of which a film 500 nm thick on a mirror, with no reflection at its front, absorbs 27.8 by direct transitions. With only the radiative loss of a perfect absorber with that gap, a film's efficiency would be 25.0%.", "Spin–orbit coupling, which is left out, narrows the least direct gap by 0.06 eV, and may move the onsets by as much.", "The remaining notes are on the crystal's structure and ground state.", "At its size, the gap in r²SCAN+rVV10 is typically 20 to 40% too narrow, by our tests, and can be under half the real one."]}, "run_times": {"this_property": ["HSE06 single point with band energies (8 atoms, 72 k-points, bands at 2 k-points): 18 s on 16 vCPUs (Intel Xeon).", "r²SCAN+rVV10 single point with independent-particle optics (8 atoms, 150 k-points, 75-point k-mesh for the optics, 88 bands, k·p interpolation between the k-points): 2.3 min on 4 vCPUs (Intel Xeon).", "r²SCAN+rVV10 single point with independent-particle optics (8 atoms, 150 k-points, 1 k-point for the optics, 14 empty bands): 58 s on 4 vCPUs (Intel Xeon).", "Together these used 18 vCPU-minutes."]}}